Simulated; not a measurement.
{"series": "on TiN(111), with a full layer of NH in the places of the next N: MMe₃ binds at N–H and loses Me as CH₄", "what_changes": "the central atom M", "about": "These values are gathered from the members' own records, and the series may have further members that aren't given here. A pair of members is compared in the methods that have both. The methods disagree on it if two put it in opposite orders, each by more than any stated margin, and it's otherwise too close to tell if one is within that margin. Signs are counted likewise. A percentage is null where the mean size is within the margin. Agreement between methods doesn't show that they're right.", "quantities": [{"quantity": "the barrier from the lowest earlier minimum on the surface to the saddle, in eV", "methods_and_checks": ["Plane-wave PAW DFT on slabs in the DFT code, with no zero-point terms. A learned potential proposed the structures, r²SCAN+rVV10 converged them, and any other method is a single point on those. This sort of step missed our check against measurements. Against 4 measured apparent activation energies, of silanes with silica's OH and of water with Al–CH₃, with zero-point terms added, r²SCAN+rVV10 was off by 0.27 eV on average (31% of their mean size), and too low in 2. On the same structures the error was 0.26 eV (30%) in HSE06-D3(BJ), 0.28 eV (33%) in rev-vdW-DF2, 0.48 eV (56%) in RPBE. Of 5 differences over 0.3 eV between those cases, r²SCAN+rVV10 had the right sign in 3, and was off by 0.45 eV (55%) on average. One reference was measured in supercritical CO₂, and one is our slope through two measured rates. No barrier of a metal precursor, or on a nitride, was checked. As a rough test of energies, one molecule's ligand exchanges in r²SCAN+rVV10 released this share of a whole cycle's measured heat, which includes the film's condensation: 72% for Al₂O₃. RPBE has no dispersion term, so can put a state that dispersion binds, as it does a large adsorbed molecule, far too high. The methods' agreement is therefore also counted without it."], "members": [{"member": "Al (monomer)", "r²SCAN+rVV10": 0.67, "rev-vdW-DF2": 0.64, "RPBE": 0.77}, {"member": "Ga", "r²SCAN+rVV10": 0.99, "rev-vdW-DF2": 1.0, "RPBE": 1.31}, {"member": "In", "r²SCAN+rVV10": 0.81, "rev-vdW-DF2": 0.82, "RPBE": 1.02}], "agreement": {"margin": 0.03, "all methods but RPBE": {"on_each_member's_sign": {"agree": 3, "disagree": 0}, "on_each_pair's_order": {"agree": 3, "disagree": 0}}, "all methods": {"on_each_member's_sign": {"agree": 3, "disagree": 0}, "on_each_pair's_order": {"agree": 3, "disagree": 0}}, "rev-vdW-DF2 against r²SCAN+rVV10": {"on_each_member's_sign": {"agree": 3, "disagree": 0}, "on_each_pair's_order": {"agree": 3, "disagree": 0}, "mean_difference": -0.00333, "mean_absolute_difference_as_percent_of_the_mean_size": 2.0, "mean_absolute_difference_in_changes_between_members_as_percent_of_their_mean_size": 12.5}, "RPBE against r²SCAN+rVV10": {"on_each_member's_sign": {"agree": 3, "disagree": 0}, "on_each_pair's_order": {"agree": 3, "disagree": 0}, "mean_difference": 0.21, "mean_absolute_difference_as_percent_of_the_mean_size": 25.5, "mean_absolute_difference_in_changes_between_members_as_percent_of_their_mean_size": 68.8}}}, {"quantity": "the largest rise on the whole way from the reactants to the products, any desorption included, in eV", "methods_and_checks": ["Plane-wave PAW DFT on slabs in the DFT code, with no zero-point terms. A learned potential proposed the structures, r²SCAN+rVV10 converged them, and any other method is a single point on those. This sort of step missed our check against measurements. Against 4 measured apparent activation energies, of silanes with silica's OH and of water with Al–CH₃, with zero-point terms added, r²SCAN+rVV10 was off by 0.27 eV on average (31% of their mean size), and too low in 2. On the same structures the error was 0.26 eV (30%) in HSE06-D3(BJ), 0.28 eV (33%) in rev-vdW-DF2, 0.48 eV (56%) in RPBE. Of 5 differences over 0.3 eV between those cases, r²SCAN+rVV10 had the right sign in 3, and was off by 0.45 eV (55%) on average. One reference was measured in supercritical CO₂, and one is our slope through two measured rates. No barrier of a metal precursor, or on a nitride, was checked. As a rough test of energies, one molecule's ligand exchanges in r²SCAN+rVV10 released this share of a whole cycle's measured heat, which includes the film's condensation: 72% for Al₂O₃. RPBE has no dispersion term, so can put a state that dispersion binds, as it does a large adsorbed molecule, far too high. The methods' agreement is therefore also counted without it."], "members": [{"member": "Al (monomer)", "r²SCAN+rVV10": 0.67, "rev-vdW-DF2": 0.64, "RPBE": 1.03}, {"member": "Ga", "r²SCAN+rVV10": 0.99, "rev-vdW-DF2": 1.0, "RPBE": 1.68}, {"member": "In", "r²SCAN+rVV10": 0.81, "rev-vdW-DF2": 0.82, "RPBE": 1.55}], "agreement": {"margin": 0.03, "all methods but RPBE": {"on_each_member's_sign": {"agree": 3, "disagree": 0}, "on_each_pair's_order": {"agree": 3, "disagree": 0}}, "all methods": {"on_each_member's_sign": {"agree": 3, "disagree": 0}, "on_each_pair's_order": {"agree": 3, "disagree": 0}}, "rev-vdW-DF2 against r²SCAN+rVV10": {"on_each_member's_sign": {"agree": 3, "disagree": 0}, "on_each_pair's_order": {"agree": 3, "disagree": 0}, "mean_difference": -0.00333, "mean_absolute_difference_as_percent_of_the_mean_size": 2.0, "mean_absolute_difference_in_changes_between_members_as_percent_of_their_mean_size": 12.5}, "RPBE against r²SCAN+rVV10": {"on_each_member's_sign": {"agree": 3, "disagree": 0}, "on_each_pair's_order": {"agree": 3, "disagree": 0}, "mean_difference": 0.597, "mean_absolute_difference_as_percent_of_the_mean_size": 72.5, "mean_absolute_difference_in_changes_between_members_as_percent_of_their_mean_size": 118.8}}}, {"quantity": "the saddle's energy from the gas, in eV", "methods_and_checks": ["Plane-wave PAW DFT on slabs in the DFT code, with no zero-point terms. A learned potential proposed the structures, r²SCAN+rVV10 converged them, and any other method is a single point on those. This sort of step missed our check against measurements. Against 4 measured apparent activation energies, of silanes with silica's OH and of water with Al–CH₃, with zero-point terms added, r²SCAN+rVV10 was off by 0.27 eV on average (31% of their mean size), and too low in 2. On the same structures the error was 0.26 eV (30%) in HSE06-D3(BJ), 0.28 eV (33%) in rev-vdW-DF2, 0.48 eV (56%) in RPBE. Of 5 differences over 0.3 eV between those cases, r²SCAN+rVV10 had the right sign in 3, and was off by 0.45 eV (55%) on average. One reference was measured in supercritical CO₂, and one is our slope through two measured rates. No barrier of a metal precursor, or on a nitride, was checked. As a rough test of energies, one molecule's ligand exchanges in r²SCAN+rVV10 released this share of a whole cycle's measured heat, which includes the film's condensation: 72% for Al₂O₃. RPBE has no dispersion term, so can put a state that dispersion binds, as it does a large adsorbed molecule, far too high. The methods' agreement is therefore also counted without it."], "members": [{"member": "Al (monomer)", "r²SCAN+rVV10": -0.33, "rev-vdW-DF2": -0.16, "RPBE": 1.03}, {"member": "Ga", "r²SCAN+rVV10": 0.38, "rev-vdW-DF2": 0.51, "RPBE": 1.68}, {"member": "In", "r²SCAN+rVV10": 0.07, "rev-vdW-DF2": 0.29, "RPBE": 1.55}], "agreement": {"margin": 0.03, "all methods but RPBE": {"on_each_member's_sign": {"agree": 3, "disagree": 0}, "on_each_pair's_order": {"agree": 3, "disagree": 0}}, "all methods": {"on_each_member's_sign": {"agree": 2, "disagree": 1}, "on_each_pair's_order": {"agree": 3, "disagree": 0}}, "rev-vdW-DF2 against r²SCAN+rVV10": {"on_each_member's_sign": {"agree": 3, "disagree": 0}, "on_each_pair's_order": {"agree": 3, "disagree": 0}, "mean_difference": 0.173, "mean_absolute_difference_as_percent_of_the_mean_size": 66.7, "mean_absolute_difference_in_changes_between_members_as_percent_of_their_mean_size": 12.7}, "RPBE against r²SCAN+rVV10": {"on_each_member's_sign": {"agree": 2, "disagree": 1}, "on_each_pair's_order": {"agree": 3, "disagree": 0}, "mean_difference": 1.38, "mean_absolute_difference_as_percent_of_the_mean_size": 530.8, "mean_absolute_difference_in_changes_between_members_as_percent_of_their_mean_size": 25.4}}}, {"quantity": "the adsorption energy, in eV", "methods_and_checks": ["Plane-wave PAW DFT on slabs in the DFT code, with no zero-point terms. A learned potential proposed the structures, r²SCAN+rVV10 converged them, and any other method is a single point on those. This sort of step missed our check against measurements. Against 4 measured apparent activation energies, of silanes with silica's OH and of water with Al–CH₃, with zero-point terms added, r²SCAN+rVV10 was off by 0.27 eV on average (31% of their mean size), and too low in 2. On the same structures the error was 0.26 eV (30%) in HSE06-D3(BJ), 0.28 eV (33%) in rev-vdW-DF2, 0.48 eV (56%) in RPBE. Of 5 differences over 0.3 eV between those cases, r²SCAN+rVV10 had the right sign in 3, and was off by 0.45 eV (55%) on average. One reference was measured in supercritical CO₂, and one is our slope through two measured rates. No barrier of a metal precursor, or on a nitride, was checked. As a rough test of energies, one molecule's ligand exchanges in r²SCAN+rVV10 released this share of a whole cycle's measured heat, which includes the film's condensation: 72% for Al₂O₃. RPBE has no dispersion term, so can put a state that dispersion binds, as it does a large adsorbed molecule, far too high. The methods' agreement is therefore also counted without it."], "members": [{"member": "Al (monomer)", "r²SCAN+rVV10": -1.0, "rev-vdW-DF2": -0.8, "RPBE": 0.26}, {"member": "Ga", "r²SCAN+rVV10": -0.61, "rev-vdW-DF2": -0.5, "RPBE": 0.37}, {"member": "In", "r²SCAN+rVV10": -0.74, "rev-vdW-DF2": -0.53, "RPBE": 0.53}], "agreement": {"margin": 0.03, "all methods but RPBE": {"on_each_member's_sign": {"agree": 3, "disagree": 0}, "on_each_pair's_order": {"agree": 2, "disagree": 0, "too_close_to_tell": 1}}, "all methods": {"on_each_member's_sign": {"agree": 0, "disagree": 3}, "on_each_pair's_order": {"agree": 2, "disagree": 1}}, "rev-vdW-DF2 against r²SCAN+rVV10": {"on_each_member's_sign": {"agree": 3, "disagree": 0}, "on_each_pair's_order": {"agree": 2, "disagree": 0, "too_close_to_tell": 1}, "mean_difference": 0.173, "mean_absolute_difference_as_percent_of_the_mean_size": 22.1, "mean_absolute_difference_in_changes_between_members_as_percent_of_their_mean_size": 25.6}, "RPBE against r²SCAN+rVV10": {"on_each_member's_sign": {"agree": 0, "disagree": 3}, "on_each_pair's_order": {"agree": 2, "disagree": 1}, "mean_difference": 1.17, "mean_absolute_difference_as_percent_of_the_mean_size": 149.4, "mean_absolute_difference_in_changes_between_members_as_percent_of_their_mean_size": 74.4}}}, {"quantity": "the reaction energy, in eV", "methods_and_checks": ["Plane-wave PAW DFT on slabs in the DFT code, with no zero-point terms. A learned potential proposed the structures, r²SCAN+rVV10 converged them, and any other method is a single point on those. This sort of step missed our check against measurements. Against 4 measured apparent activation energies, of silanes with silica's OH and of water with Al–CH₃, with zero-point terms added, r²SCAN+rVV10 was off by 0.27 eV on average (31% of their mean size), and too low in 2. On the same structures the error was 0.26 eV (30%) in HSE06-D3(BJ), 0.28 eV (33%) in rev-vdW-DF2, 0.48 eV (56%) in RPBE. Of 5 differences over 0.3 eV between those cases, r²SCAN+rVV10 had the right sign in 3, and was off by 0.45 eV (55%) on average. One reference was measured in supercritical CO₂, and one is our slope through two measured rates. No barrier of a metal precursor, or on a nitride, was checked. As a rough test of energies, one molecule's ligand exchanges in r²SCAN+rVV10 released this share of a whole cycle's measured heat, which includes the film's condensation: 72% for Al₂O₃. RPBE has no dispersion term, so can put a state that dispersion binds, as it does a large adsorbed molecule, far too high. The methods' agreement is therefore also counted without it."], "members": [{"member": "Al (monomer)", "r²SCAN+rVV10": -1.94, "rev-vdW-DF2": -1.78, "RPBE": -1.09}, {"member": "Ga", "r²SCAN+rVV10": -1.17, "rev-vdW-DF2": -1.01, "RPBE": -0.29}, {"member": "In", "r²SCAN+rVV10": -1.37, "rev-vdW-DF2": -1.17, "RPBE": -0.43}], "agreement": {"margin": 0.03, "all methods but RPBE": {"on_each_member's_sign": {"agree": 3, "disagree": 0}, "on_each_pair's_order": {"agree": 3, "disagree": 0}}, "all methods": {"on_each_member's_sign": {"agree": 3, "disagree": 0}, "on_each_pair's_order": {"agree": 3, "disagree": 0}}, "rev-vdW-DF2 against r²SCAN+rVV10": {"on_each_member's_sign": {"agree": 3, "disagree": 0}, "on_each_pair's_order": {"agree": 3, "disagree": 0}, "mean_difference": 0.173, "mean_absolute_difference_as_percent_of_the_mean_size": 11.6, "mean_absolute_difference_in_changes_between_members_as_percent_of_their_mean_size": 5.2}, "RPBE against r²SCAN+rVV10": {"on_each_member's_sign": {"agree": 3, "disagree": 0}, "on_each_pair's_order": {"agree": 3, "disagree": 0}, "mean_difference": 0.89, "mean_absolute_difference_as_percent_of_the_mean_size": 59.6, "mean_absolute_difference_in_changes_between_members_as_percent_of_their_mean_size": 11.7}}}]}